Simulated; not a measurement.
{"formula": "BaZrO3", "space_group": "R-3c", "property": "point defect", "of": {"defect": "Zr on Ba's site"}, "method": {"name": "DD-RSH-CAM supercell at one k-point, with the atoms held where r²SCAN left them after a search in PBEsol, and corrected for its size", "program": "VASP 6.6.1, with our DFT code for the band gap and the permittivities, and pydefect 0.10.1 for the correction"}, "notes": ["Charges from +2 to −2 were calculated, in a supercell of 60 atoms whose images lie 10.3 Å apart. There, at one mean-value k-point, away from Γ, VASP relaxed 18 defect structures with PBEsol, and then, with r²SCAN, the best at each charge that the defect held. A relaxation stops, often at its first step in the second functional, once it is predicted to gain under 4 meV more in the first or 8 meV in the second, and that gain is counted. One that runs out of steps may have up to 50 meV left. The size correction (after Kumagai and Oba) uses a static permittivity of 53 to 54 by axis.", "VASP then ran DD-RSH-CAM on six of the defect's structures and on the perfect cell, with the atoms held. Those are the states that were stable in r²SCAN or might become so, with any other spin that lay lowest in PBEsol but that neither of the two could hold, and the hybrid hasn't tested any other charge. The valence-band top is the perfect cell's highest level, moved by r²SCAN's step from its k-point to the true top, and the gap of 5.8 eV is DD-RSH-CAM's by our DFT code. DD-RSH-CAM's share of exact exchange falls from 100% at short range to 22% at long range, which is the inverse of the crystal's electronic permittivity, and is half way between at 0.3 Å. Where a band edge is made of d levels whose shell isn't full, DD-RSH-CAM's gap can be far too wide: by 1 to 3 eV in the monoxides from MnO to NiO (Liu et al., 2020, J. Phys.: Condens. Matter 32, 015502). In our tests it is 0.7 eV too wide in TiO₂, whose shell is empty, and in LiCoO₂, whose cobalt has no moment, it is 6.5 eV where HSE06 gives 4.2.", "Where Zr has a partly filled d or f shell, its levels are less sure, since its structures and spins come from semilocal functionals, and a hybrid too can misplace such a shell.", "Each charge's spin was chosen at a k-point that splits degenerate levels, and in PBEsol unless another came close there, so a higher one may be the true one. Only the nearest neighbours are listed, so longer bonds may be left out.", "The remaining notes are on the crystal's structure and ground state.", "The gap in r²SCAN is typically 20 to 30% too narrow, by our tests."], "caution": "Some of these results are doubtful; see the notes after them.", "values": {"host_band_gap_eV": 5.83, "stable_charges": [2, 1, 0, -1], "transition_levels": [{"charges": "+2/+1", "above_valence_band_eV": 4.67, "below_conduction_band_eV": 1.16}, {"charges": "+1/0", "above_valence_band_eV": 5.31, "below_conduction_band_eV": 0.51}, {"charges": "0/-1", "above_valence_band_eV": 5.47, "below_conduction_band_eV": 0.36}]}, "structure": {"cell": {"a": 5.947, "c": 14.564}, "sites": [["Ba", "6a", 0, 0, 0.25], ["Zr", "6b", 0, 0, 0], ["O", "18e", 0.4921, 0, 0.25]], "relaxed_in": "r²SCAN", "starting_structure": "a calculated one from the Open Quantum Materials Database"}, "ground_state": {"method": "r²SCAN", "program": "our DFT code", "energy_above_hull_meV_per_atom": 0, "magnetic_order": "none"}, "notes_on_the_results": {"notes": ["As the Fermi level rises through the gap, the defect's charge goes from +2 to +1, then 0, then −1. (+2/+1) lies 4.67 eV above the valence-band top and 1.16 eV below the conduction-band bottom. (+1/0) lies 5.31 eV above the valence-band top and 0.51 eV below the conduction-band bottom. (0/−1) lies 5.47 eV above the valence-band top and 0.36 eV below the conduction-band bottom.", "Counting from the valence-band top, the study from r²SCAN's energies, in HSE06's gap of 4.7 eV, has (+2/+1) at 3.71 eV; (+1/0) not settled. That puts (+2/+1) 0.99 eV below HSE06's conduction-band bottom. That study's energy at a charge of +1 isn't plain r²SCAN's, whose self-interaction tends to spread a carrier. The trapped electron's energy is taken from its orbital, as calculated in the same structure without that carrier.", "At a charge of +2, it has 6 O at 2.05 to 2.27 Å, where Ba had 12 O at 2.93 to 3.02 Å (of which 6 O are now 3.55 to 3.86 Å away), and lies 0.9 Å off the site. At a charge of +1, with one unpaired electron and 91% of the atoms' spin on one Zr, it has 6 O at 2.15 to 2.52 Å, where Ba had 12 O at 2.93 to 3.02 Å (of which 6 O are now 3.46 to 3.85 Å away), and lies 0.9 Å off the site. At a charge of 0, with two unpaired electrons and 78% of the atoms' spin on one Zr, it has 6 O at 2.23 to 2.58 Å, where Ba had 12 O at 2.93 to 3.02 Å (of which 6 O are now 3.53 to 3.90 Å away), and lies 1.0 Å off the site. At a charge of −1, with one unpaired electron and 78% of the atoms' spin on one Zr, it has 4 O at 2.27 Å, where Ba had 12 O at 2.93 to 3.02 Å (of which 8 O are now 3.14 to 4.04 Å away), and lies 1.2 Å off the site.", "At a charge of +2, DD-RSH-CAM leaves a force of 0.9 eV/Å, net of any in the perfect cell, on an atom, so that state might gain up to some tenths of an eV by relaxing. With self-interaction taken out, the study in r²SCAN traps an electron 0.99 eV from the conduction-band bottom, at a charge of +1. Methods can differ by half an eV or more on such a carrier, even on one structure.", "The charge 0 is stable by only 0.08 eV, which is within this method's error, so it may not be stable at all.", "The remaining notes are on the crystal's structure and ground state.", "The crystal's structure is within 0.1 Å of space group Pm-3m."], "on_the_method": {"known_error": "This sort of defect wasn't checked systematically, but donors' levels deeper than 0.1 eV were 0.4 eV from measured ones on average, and anion vacancies' 0.2 eV."}}, "run_times": {"this_property": ["Our DFT code, r²SCAN DFPT permittivity and Born charges with their ground state (10 atoms, 4×4×4 k-mesh, further k-points of its own for the field's response): 17 s on 4 vCPUs (AMD EPYC).", "Our DFT code, RPA@r²SCAN dielectric matrix at one q-point with its ground state (10 atoms, 4 k-points, 1,335 empty bands, 150 eV screening cutoff): 12 s on 16 vCPUs (AMD EPYC).", "Our DFT code, DD-RSH-CAM single point (10 atoms, 50 k-points): 19 s on 16 vCPUs (AMD EPYC).", "Our DFT code, r²SCAN single point, 2 runs (10 atoms): 6 s (4×4×4 k-mesh) and 10 s (7×7×7 k-mesh) on 4 vCPUs (AMD EPYC).", "Our DFT code, HSE06 single point (10 atoms, 50 k-points): 11 s on 16 vCPUs (AMD EPYC).", "Our DFT code, r²SCAN single point with band energies (10 atoms, 5×5×5 k-mesh, bands at 4 k-points): 7 s on 4 vCPUs (AMD EPYC).", "Our DFT code, r²SCAN DFPT Γ-point phonons, permittivity and Born charges with their ground state (10 atoms, 4×4×4 k-mesh, further k-points of its own for the field's response): 14 s on 16 vCPUs (AMD EPYC).", "pydefect, finite-size charge corrections, 28 runs: 2 to 3 s each on 4 vCPUs (AMD EPYC), summing to 70 s.", "Its runs, timed or not, include those on the perfect crystal, and the semilocal search for the defect's structures."]}}